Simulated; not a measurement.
{"formula": "PbTiO3", "space_group": "P4mm", "property": "a dopant's or impurity's charge states, levels and formation energy", "of": {"defect": "interstitial Ar"}, "series": ["Guests between the atoms in PbTiO3 (P4mm)", "Ar between the atoms in different crystals"], "results": {"r²SCAN": {"method": {"name": "r²SCAN supercell at one k-point, searched from several starting structures in PBEsol, corrected for its size, and set against HSE06's band edges, with the energies of the states that are stable or nearly so from a larger supercell of 115 atoms", "program": "VASP 6.6.1 for the supercells and the alignment of the band edges, and our DFT code for the host's permittivities, gap in HSE06 and competing phases, with our own scripts for the search, the relaxations and the size correction", "known_error": "As it's run here, against 10 measured levels of interstitials (all in Si or Ge), this method was 0.08 eV off on average, or 7% of the gap (18% at worst), where guessing mid-gap is 27% off. Any that it didn't find in the gap (2) count as at its edge. That passed our mark. The tests of the method as it's run here weren't blind: the calculation, and our rules for which values count, were refined after results on those cases had been seen, though nothing was fitted to them. Formation energies were checked only for 8 interstitial 3d metals in Si, and were 0.43 eV (16%) from measured ones on average, and mostly too low.", "formation_energies": "They are VASP's, all raised by 0.01 eV, which is our DFT code's difference from it on single points at a charge of 0, each with its own elements. That is because VASP's PAW files here are lighter."}, "values": {"host_band_gap_in_HSE06_eV": 3.06, "stable_charges": [4, 2, 0], "further_charges_may_be_stable": true, "transition_levels": [{"charges": "+4/+2", "above_valence_band_eV": 0.22, "below_conduction_band_eV": 2.83}, {"charges": "+2/0", "above_valence_band_eV": 0.86, "below_conduction_band_eV": 2.2}], "formation_energy_with_fermi_level_at_valence_band_top_eV": {"+4": 3.06, "+2": 3.51, "0": 5.22}, "formation_energy_with_fermi_level_in_mid_gap_eV": 5.22, "growth_for_these_energies": {"favours_the_defect": "most", "chemical_potentials_from_elements_at_0_K_eV": {"Ar": 0.0}, "in_equilibrium_with": ["elemental Ar"]}}, "bader_charges": {"method": "Bader's partition of r²SCAN's density in our DFT code, on VASP's structures and spins, in units of e. They are usually much smaller than formal charges.", "by_the_cell's_charge": {"+4": {"guest": -0.02, "nearest_neighbours": [{"element": "Pb", "count": 4, "mean_charge": 1.62, "in_the_perfect_crystal": 1.43}, {"element": "Ti", "count": 2, "mean_charge": 2.3, "in_the_perfect_crystal": 2.28}, {"element": "O", "count": 6, "mean_charge": -1.1, "in_the_perfect_crystal": -1.25}]}, "+2": {"guest": -0.04, "nearest_neighbours": [{"element": "Pb", "count": 2, "mean_charge": 1.44, "in_the_perfect_crystal": 1.43}, {"element": "Ti", "count": 2, "mean_charge": 2.29, "in_the_perfect_crystal": 2.28}, {"element": "O", "count": 6, "mean_charge": -1.14, "in_the_perfect_crystal": -1.25}]}, "0": {"guest": -0.04, "nearest_neighbours": [{"element": "Pb", "count": 2, "mean_charge": 1.41, "in_the_perfect_crystal": 1.43}, {"element": "Ti", "count": 2, "mean_charge": 2.27, "in_the_perfect_crystal": 2.28}, {"element": "O", "count": 4, "mean_charge": -1.23, "in_the_perfect_crystal": -1.25}]}}}, "second_code": {"method": "Our DFT code repeated the stable states in r²SCAN as single points on VASP's structures and spins, with its own PAW files and its own energies of the elements. It then searched each for a lower electronic state, with the spin free and the atoms held. The structures, the band edges, any change in a larger supercell and any hydrogen-like estimate are taken from the first calculation, so those aren't checked.", "levels_above_valence_band": {"(+4/+2)": {"VASP_eV": 0.22, "dft_eV": 0.26, "difference_as_percent_of_the_gap": 1.3}}, "formation_energy_from_the_elements_in_mid_gap": {"VASP_eV": 5.21, "dft_eV": 5.22, "difference_as_percent": 0.3}, "search_by_charge": {"+4": "It found no state more than 0.05 eV lower.", "+2": "It found no state more than 0.05 eV lower.", "0": "It found no state more than 0.05 eV lower."}}}, "HSE06": {"method": {"name": "HSE06 supercell at one k-point, with the atoms relaxed from where r²SCAN left them after a search in PBEsol, and corrected for its size, with r²SCAN's changes of energy in a larger supercell of 115 atoms", "program": "Our DFT code, after the semilocal runs in VASP 6.6.1, with our own scripts for the search, the relaxations and the size correction", "known_error": "As it's run here, against 9 measured levels of interstitials (all in Si or Ge), this method was 0.13 eV off on average, or 12% of the gap (28% at worst), where guessing mid-gap is 26% off. Any that it didn't find in the gap (2) count as at its edge. That missed our pass mark, since it lacked over a fifth of the levels. It gave no value for 1 more. The tests of the method as it's run here weren't blind: the calculation, and our rules for which values count, were refined after results on those cases had been seen, though nothing was fitted to them."}, "values": {"host_band_gap_eV": 3.12, "stable_charges": null, "transition_levels": [{"charges": "+4/+2", "above_valence_band_eV": 0.27, "below_conduction_band_eV": 2.85}, {"charges": "+2/0", "above_valence_band_eV": null, "below_conduction_band_eV": null}]}}, "DD-RSH-CAM": {"method": {"name": "DD-RSH-CAM supercell at one k-point, with the atoms relaxed from where r²SCAN left them after a search in PBEsol, and corrected for its size, with r²SCAN's changes of energy in a larger supercell of 115 atoms", "program": "Our DFT code, after the semilocal runs in VASP 6.6.1, with our own scripts for the search, the relaxations and the size correction", "known_error": "As it's run here, against 9 measured levels of interstitials (all in Si or Ge), this method was 0.23 eV off on average, or 20% of the gap (54% at worst), and mostly too high, where guessing mid-gap is 26% off. Any that it didn't find in the gap (2) count as at its edge. That missed our pass mark, since it lacked over a fifth of the levels. It gave no value for 1 more. The tests of the method as it's run here weren't blind: the calculation, and our rules for which values count, were refined after results on those cases had been seen, though nothing was fitted to them."}, "values": {"host_band_gap_eV": 3.86, "stable_charges": null, "transition_levels": [{"charges": "+4/+3", "above_valence_band_eV": 0.44, "below_conduction_band_eV": 3.42}, {"charges": "+3/+2", "above_valence_band_eV": 0.7, "below_conduction_band_eV": 3.16}, {"charges": "+2/0", "above_valence_band_eV": null, "below_conduction_band_eV": null}], "capture_of_a_carrier": {"charge_before": 3, "captures": "electron", "zero_phonon_line_eV": 3.16, "relaxation_energy_eV": 0.96, "mean_phonon_energy_meV": null, "huang_rhys_factor": null, "classical_barrier_to_nonradiative_capture_eV": null, "emission_peak_if_radiative_eV": 2.2, "emission_width_at_300_K_eV": 0.73}}}}, "agreement": "This defect has no settled list of stable charges in HSE06 or DD-RSH-CAM, so the functionals aren't compared on those, or on whether it has donor or acceptor levels. The one level that can be compared is (+4/+2): r²SCAN and HSE06 put it 7% and 9% of the way up their gaps, and differ by 2% of the gap. Levels that aren't settled in HSE06 and DD-RSH-CAM are left out of this comparison, and may differ more. These results aren't independent: the hybrids start from r²SCAN's structures and spins, or from each other's, and try no other charge, and r²SCAN takes HSE06's band edges.", "formation_energy_from_the_elements_in_mid_gap": {"about": "The guest comes from its element at 0 K, and any atom that it replaces returns to its own, so no compound limits their chemical potentials. The Fermi level is in the middle of HSE06's gap, and each method has its own lowest charge there. The elements have r²SCAN's structures and magnetic orders in each method, but for weak moments and moves worth under 0.05 eV, and any change that r²SCAN found in a larger supercell is added in each. Unless it's noted otherwise, the r²SCAN and rev-vdW-DF2 values are VASP's, shifted by our DFT code's difference from it on single points in r²SCAN. The HSE06 value comes from the same code and supercells as its levels, with no dispersion forces. The rev-vdW-DF2 value comes from single points in VASP on r²SCAN's structures and spins, at each charge within 0.5 eV of the lowest in r²SCAN. HSE06's and rev-vdW-DF2's formation energies haven't been checked against measurements.", "r²SCAN": {"program": "VASP, shifted towards our DFT code", "charge": 0, "energy_eV": 5.22}, "HSE06": {"program": "our DFT code", "charge": 0, "energy_eV": 5.56, "by_charge_with_fermi_level_at_valence_band_top_eV": {"0": 5.56}}, "rev-vdW-DF2": {"program": "VASP, shifted towards our DFT code", "charge": 0, "energy_eV": 4.87}, "agreement": {"on_the_sign": "they agree", "spread_eV": 0.69, "spread_as_percent_of_the_mean_size": 13}}, "explaining_quantities": {"about": "These are for the first supercell, and the charges that came out stable, except those whose energy is only an estimate. Each functional relaxes from the last one's structure, and stops once it's predicted to gain under 8 meV more (16 in r²SCAN, after its first step), so distances may be a few hundredths of an Å off its own minimum, or still the last one's. One k-point can split bonds that should be equal, by as much as 6% for a soft centre in a narrow gap, and so a splitting of that size doesn't show a real distortion. A guest's move off its site may be false too. Orbitals are Kohn–Sham ones at the supercell's one k-point, which misses the band edges, and count from that functional's own valence-band top with no correction for the cell's charge, so they aren't transition levels. The nearest atoms needn't all be bonded.", "host_band_edges_on_r²SCAN's_structure_with_the_mean_potentials_aligned": {"r²SCAN": {"valence_band_top_eV": 0.0, "conduction_band_bottom_eV": 2.14}, "HSE06": {"valence_band_top_eV": -0.37, "conduction_band_bottom_eV": 2.69}}, "host_static_permittivity_in_r²SCAN_principal_values": [16.8, 52.2, 52.2], "r²SCAN": {"moments_and_shares": "within VASP's atomic spheres", "by_charge": {"+4": {"nearest_atoms_Å": {"Ti": [2.53, 2.99], "O": [2.66, 2.95, 2.97, 3.0, 3.06, 3.06], "Pb": [2.99, 3.02, 3.06, 3.07]}, "largest_move_of_a_host_atom_Å": 2.71, "the_cell's_moment_μB": 0, "highest_filled_orbital": {"eV": -0.48, "percent_on_the_guest": 0}, "lowest_empty_orbital": {"eV": 0.8, "percent_on_the_guest": 1}}, "+2": {"nearest_atoms_Å": {"O": [2.52, 2.91, 2.93, 2.97, 3.03, 3.08, 3.08, 3.1], "Ti": [2.59, 2.8], "Pb": [2.9, 2.93]}, "largest_move_of_a_host_atom_Å": 2.31, "the_cell's_moment_μB": 0, "highest_filled_orbital": {"eV": -0.44, "percent_on_the_guest": 0}, "lowest_empty_orbital": {"eV": 2.05, "percent_on_the_guest": 0}}, "0": {"nearest_atoms_Å": {"O": [2.48, 2.77, 2.85, 3.0, 3.07, 3.09], "Ti": [2.63, 2.88], "Pb": [2.83, 2.85]}, "largest_move_of_a_host_atom_Å": 2.0, "the_cell's_moment_μB": 0, "highest_filled_orbital": {"eV": -0.3, "percent_on_the_guest": 0}, "lowest_empty_orbital": {"eV": 2.18, "percent_on_the_guest": 0}}}}, "HSE06": {"moments_and_shares": "Hirshfeld's and Voronoi's, in our DFT code", "by_charge": {"+4": {"is_settled": false, "nearest_atoms_Å": {"Ti": [2.53, 2.99], "O": [2.68, 2.96, 2.98, 3.01, 3.04, 3.05], "Pb": [2.98, 3.03, 3.06, 3.08]}, "largest_move_of_a_host_atom_Å": 2.73, "the_cell's_moment_μB": 0, "highest_filled_orbital": {"eV": -0.5, "percent_on_the_guest": 1}, "lowest_empty_orbital": {"eV": 1.76, "percent_on_the_guest": 1}}, "+2": {"is_settled": false, "nearest_atoms_Å": {"O": [2.52, 2.92, 2.93, 2.99, 3.02, 3.07, 3.09], "Ti": [2.59, 2.8], "Pb": [2.92, 2.93, 3.1]}, "largest_move_of_a_host_atom_Å": 2.3, "the_cell's_moment_μB": 0, "highest_filled_orbital": {"eV": -0.49, "percent_on_the_guest": 1}, "lowest_empty_orbital": {"eV": 3.05, "percent_on_the_guest": 0}}, "0": {"is_settled": false, "nearest_atoms_Å": {"O": [2.49, 2.77, 2.85, 3.02, 3.06], "Ti": [2.63, 2.91], "Pb": [2.82, 2.84]}, "largest_move_of_a_host_atom_Å": 1.99, "the_cell's_moment_μB": 0, "highest_filled_orbital": {"eV": -0.37, "percent_on_the_guest": 1}, "lowest_empty_orbital": {"eV": 3.19, "percent_on_the_guest": 0}}}}, "DD-RSH-CAM": {"moments_and_shares": "Hirshfeld's and Voronoi's, in our DFT code", "by_charge": {"+4": {"is_settled": false, "nearest_atoms_Å": {"Ti": [2.53, 3.0], "O": [2.68, 2.96, 2.99, 3.02, 3.04, 3.05], "Pb": [2.99, 3.04, 3.06, 3.1]}, "largest_move_of_a_host_atom_Å": 2.74, "the_cell's_moment_μB": 0, "highest_filled_orbital": {"eV": -0.49, "percent_on_the_guest": 1}, "lowest_empty_orbital": {"eV": 2.37, "percent_on_the_guest": 1}}, "+3": {"is_settled": false, "nearest_atoms_Å": {"Ti": [2.54, 2.97], "O": [2.95, 2.95, 2.97, 2.99, 3.11, 3.14], "Pb": [3.0, 3.01, 3.04, 3.05]}, "largest_move_of_a_host_atom_Å": 3.01, "the_cell's_moment_μB": 1, "moment_on_the_guest_μB": 0.0, "highest_filled_orbital": {"eV": -0.4, "percent_on_the_guest": 1}, "lowest_empty_orbital": {"eV": 2.11, "percent_on_the_guest": 0}}, "+2": {"is_settled": false, "nearest_atoms_Å": {"O": [2.54, 2.92, 2.94, 2.99, 3.03, 3.08, 3.1], "Ti": [2.6, 2.81], "Pb": [2.92, 2.93, 3.11]}, "largest_move_of_a_host_atom_Å": 2.3, "the_cell's_moment_μB": 0, "highest_filled_orbital": {"eV": -0.48, "percent_on_the_guest": 1}, "lowest_empty_orbital": {"eV": 3.77, "percent_on_the_guest": 0}}, "0": {"is_settled": false, "nearest_atoms_Å": {"O": [2.49, 2.79, 2.86, 3.04, 3.04], "Ti": [2.63, 2.93], "Pb": [2.84, 2.85]}, "largest_move_of_a_host_atom_Å": 1.99, "the_cell's_moment_μB": 0, "highest_filled_orbital": {"eV": -0.39, "percent_on_the_guest": 1}, "lowest_empty_orbital": {"eV": 3.94, "percent_on_the_guest": 0}}}}}, "structure": {"host": {"relaxed_in": "r²SCAN", "relaxed_by": "our DFT code", "cell": {"a": 3.842, "c": 4.483}, "sites": [["Pb", "1a", 0, 0, 0], ["Ti", "1b", 0.5, 0.5, 0.4515], ["O", "1b", 0.5, 0.5, 0.8398], ["O", "2c", 0.5, 0, 0.3487]], "starting_structure": "a measured one from the Crystallography Open Database"}, "defect_in_r²SCAN": {"supercell_vectors_Å": [[7.685, -3.842, 4.483], [3.842, 7.685, -4.483], [-3.842, 7.685, 4.483]], "the_16_nearest_atoms_from_the_guest_by_charge_Å": {"+4": [["Ti", -0.04, -0.07, -2.53], ["O", 2.63, 0.38, -0.17], ["O", -0.03, 1.85, -2.3], ["O", -1.96, -0.03, -2.22], ["Pb", -2.11, 1.93, 0.87], ["Ti", -0.05, -0.12, 2.99], ["O", -0.01, -1.96, -2.27], ["Pb", 1.89, -2.18, 0.91], ["O", 1.85, 0.01, 2.43], ["O", 0.02, 1.87, 2.42], ["Pb", 1.9, 2.08, 1.21], ["Pb", -2.11, -2.07, 0.83], ["O", -1.92, -0.03, 2.46], ["O", 1.85, -0.07, -2.53], ["O", -0.04, -2.01, 2.59], ["O", 0.29, 3.4, 0.11]], "+2": [["O", -2.02, 0.01, -1.51], ["Ti", -0.23, 0.03, -2.58], ["Ti", -0.25, -0.01, 2.79], ["Pb", 1.87, 2.1, 0.71], ["O", 1.67, 0.02, 2.38], ["O", 1.66, 0.02, -2.41], ["Pb", 1.87, -2.16, 0.65], ["O", -0.25, 1.9, 2.27], ["O", -0.25, -1.92, 2.33], ["O", -0.28, -1.88, -2.42], ["O", -0.28, 1.92, -2.39], ["O", -2.15, -0.01, 2.24], ["Pb", -2.28, 2.0, 0.66], ["Pb", -2.28, -2.01, 0.7], ["O", 3.5, 0.0, -0.09], ["O", -2.29, 0.03, -2.95]], "0": [["O", 0.04, 2.28, -0.97], ["Ti", 0.09, 1.04, -2.41], ["O", 0.08, -1.39, -2.4], ["Pb", 2.18, -1.65, 0.7], ["O", 0.1, -1.45, 2.45], ["Pb", -2.18, -1.68, 0.74], ["Ti", 0.09, 0.46, 2.84], ["O", -1.82, 0.46, 2.35], ["O", -1.79, 0.64, -2.41], ["O", 1.99, 0.48, 2.32], ["O", 1.97, 0.67, -2.39], ["Pb", -1.91, 2.46, 0.71], ["O", 0.13, -3.2, -0.09], ["Pb", 2.05, 2.45, 0.7], ["O", 0.06, 2.39, 2.27], ["O", -3.65, 0.41, -0.03]]}}}, "notes": {"on all the methods": ["Where this defect is positive, the Ar atom itself probably stays neutral, and the carriers lie mostly on the host's atoms, so those levels aren't Ar's own. It wasn't tested whether the same distortion would hold them without the Ar, and no barrier to it was calculated.", "Charges from +4 to −2 were calculated, in a supercell of 60 atoms whose images lie 9.7 Å apart. There, at one mean-value k-point, away from Γ, VASP relaxed 127 defect structures with PBEsol, and then, with r²SCAN, the best at each charge that the defect held. A relaxation stops, often at its first step in the second functional, once it is predicted to gain under 4 meV more in the first or 8 meV in the second (16 after its first step), and that gain is counted. One that runs out of steps may have up to 50 meV left. The size correction (after Kumagai and Oba) uses a static permittivity of 17 to 52 by axis. Of the structures in PBEsol, 96 began from random places, at charges of +4, +3, +2 and 0, and eleven of these came to no usable end. An earlier best structure at each such charge was also relaxed further in PBEsol, towards a tolerance of 0.2 meV. Where PBEsol left other forms near the best there, the lowest few were relaxed in r²SCAN too. That stage, with its finds carried to nearby charges, lowered the first supercell's own state by 0.05 eV at +2.", "Only its likeliest places and some random ones were calculated, so a lower one may have been missed.", "A guest that takes a host atom's site, and leaves that atom between the others, can count as this defect too, but the search often misses such forms. The values aren't compared with those of the two as separate defects, which may cost less.", "Only the nearest neighbours are listed, so longer bonds may be left out.", "Every value leaves out spin–orbit coupling, which in r²SCAN narrows the host's gap by 0.02 eV (1%).", "The host was relaxed with its symmetry kept. On a coarser k-mesh that both codes took, VASP's gap with the supercell's PAW files differs from our DFT code's in HSE06 by −0.065 eV (−2.1%), and in DD-RSH-CAM by −0.062 eV (−1.7%). The conduction-band bottom is set by our DFT code's gap, so depths below it from VASP's cells would change by as much against VASP's own.", "DD-RSH-CAM's share of exact exchange comes from the electronic permittivity in r²SCAN, and wasn't made self-consistent. Fitted to the screening in the random-phase approximation on r²SCAN's bands, its inverse range is 1.40 Å⁻¹.", "The search can still miss a lower structure. In 91 settled defects of a random sample, twelve further random starting structures at each charge that they held lowered the least energy at some Fermi level by over 0.1 eV in 11, in r²SCAN's first supercell. The median of those falls was 0.4 eV (17% of the gap), and the largest 1.9 eV. Counting unstable charges too, 27 of 424 states fell by over 0.1 eV. This record's search had one more round than was tested there, and how often that still misses a structure wasn't measured.", "At a charge of +2, the search's last stage replaced its earlier state, for a gain of under 0.5 eV. That earlier state could still be the lower in a larger supercell or a hybrid.", "To scale any error here, 0.1 eV is 3.3% of this crystal's gap in HSE06. The tests and other runs of ours that the methods' notes cite mostly used earlier builds of the programs."], "on r²SCAN": ["Aligned by the mean electrostatic potential, HSE06's valence-band top lies 0.37 eV below r²SCAN's, and its conduction-band bottom 0.55 eV above r²SCAN's, whose gap is 2.14 eV with the supercell's settings. Unless it is said below, a deep level stays put while those edges move, so its depth changes by that edge's shift.", "With r²SCAN, VASP also relaxed the states that are stable or nearly so in a larger supercell, of 115 atoms whose images lie 12.2 Å apart, and corrected them likewise. That changed their energies by −0.17 eV at +4, −0.18 eV at +3, −0.03 eV at +2 and −0.01 eV at 0. The results include those changes, while the structures and the relaxation that follows a capture are the first cell's. Any other charge takes the change of the nearest one that was repeated. Counting from the valence-band top, the first cell alone gave (+4/+2) at 0.16 eV; (+2/0) unsettled at 0.85 eV.", "The level (+4/+2) takes more than one electron at once (negative U), and there the charge +3 lies 0.31 eV higher. The level (+2/0) is where those two charges cross, but the charge +1 may be stable between them, since its electron might trap itself in so polar a crystal, and no distortion that would trap it was calculated. The charge of 0 may not be stable at all, since the state at a charge of +1 may lie lower.", "At a charge of 0, it has 4 O at 2.48 to 3.00 Å, 2 Ti at 2.63 to 2.88 Å and 2 Pb at 2.83 to 2.85 Å, and one O atom has moved 2.0 Å away from it. At a charge of +2, it has 6 O at 2.52 to 3.08 Å, 2 Ti at 2.59 to 2.80 Å and 2 Pb at 2.90 to 2.93 Å, and one O atom has moved 2.3 Å away from it, and two O have formed a bond of 1.47 Å. At a charge of +4, it has 2 Ti at 2.53 to 2.99 Å, 6 O at 2.66 to 3.06 Å and 4 Pb at 2.99 to 3.07 Å, and one O atom has moved 2.7 Å away from it, and two O have formed a bond of 1.45 Å.", "At a charge of +4 the defect can capture an electron from the conduction-band bottom, which frees 2.52 eV. Its luminescence isn't settled, since its level (+4/+3) turns on whether one of its orbitals moves with a band edge, which is in doubt, so these numbers are only for information. The atoms then move, by 6.4 amu^½ Å in mass-weighted distance, and give 1.02 eV to phonons, so the emission peaks at 1.50 eV. Of that relaxation, 0.16 eV is the correction for the cell's size, mostly for the ions' polarisation beyond it. The motion and its forces are only those within the cell. By the forces that set off that motion, the phonons' mean energy is 47 meV, and so the Huang–Rhys factor is 22. That makes the band 0.52 eV wide at half its height in the cold, and 0.61 eV at 300 K. The two states' parabolas cross 0.56 eV up, which is the classical barrier to capture without light. Any error in HSE06's gap passes into these energies. This capture is at the level (+4/+3), 0.54 eV above the valence-band top and 2.52 eV below the conduction-band bottom. That isn't among the levels above, since the state at a charge of +3 misses being stable by 0.31 eV where it comes nearest. In that state, with one unpaired electron and 45% of the atoms' spin on two O, it has 2 Ti at 2.53 to 2.94 Å, 5 O at 2.84 to 3.07 Å and 4 Pb at 2.98 to 3.05 Å, and one O atom has moved 2.9 Å away from it, and two O have formed a bond of 1.40 Å.", "That near the valence-band top, and at so high a charge, (+4/+2) may not lie in the gap at all, given the error of the correction for the cell's size.", "These further numbers aren't settled. With a calculated band mass of 1 free-electron masses, a hydrogen-like model would bind the electron at a charge of +1 by roughly 0.043 eV.", "These numbers aren't settled, and are only for information. With the Fermi level at the valence-band top, the formation energy came out at 3.60 eV at a charge of +3.", "The level (+4/+2) lies inside r²SCAN's own valence band, and would leave the gap if it moved with that edge to HSE06's. In such a compound of Pb and Ti, HSE06's gap may be too wide as well as too narrow, and the levels' depths err with it. The edges' error also passes into the formation energies of charged states, and of those with a shallow or localised carrier.", "At a charge of +4 or +2, some of the holes are in a bond between the host's own O atoms. In r²SCAN the lowest such bond that we found in the perfect crystal, calculated likewise, has its own level (+2/0) 0.55 eV below the valence-band top. To move two of the defect's holes into one far away would cost 2.82 eV at +2.", "The chemical potentials rest on energies at 0 K in r²SCAN, by our DFT code, of the elements, the host and any competing phases, each relaxed within its symmetry and searched for lower magnetic states in small cells. Those phases were picked from lists of known and predicted crystals by earlier calculations and learned potentials' estimates, so one may have been missed. Unmeasured cells that seem to be only the host with a little of the guest weren't counted.", "Between the charges +4 and +2 this Ar's Bader charge changes by only 0.02 e, so the carriers that make that difference probably lie mostly on the host's atoms.", "Between the charges +2 and 0 this Ar's Bader charge changes by only 0.01 e, so the carriers that make that difference probably lie mostly on the host's atoms.", "At a charge of +4, +2 and 0 it has in effect taken one O's site in the first supercell, so the atom without a site is the host's."], "on HSE06": ["Our DFT code then relaxed the perfect cell and four of the defect's structures in HSE06, on the same lattice. The perfect cell's atoms moved by up to 0.04 Å, which gained 0.22 eV, and the defect's structures were given the same moves beforehand. The valence-band top and the gap of 3.12 eV are HSE06's by our DFT code for the crystal's own cell, whose atoms were relaxed likewise, but on a k-mesh and with its symmetry kept. That widened the gap by 0.06 eV.", "At each structure's end our DFT code searched for a lower electronic state, with the net spin free. The atoms were held in that search, so it can miss a state that is lower only once they have moved. For the states that count it found none more than 0.03 eV lower.", "With r²SCAN, VASP also relaxed the states that are stable or nearly so in a larger supercell, of 115 atoms whose images lie 12.2 Å apart, and corrected them likewise. That changed their energies by −0.17 eV at +4, −0.18 eV at +3, −0.03 eV at +2 and −0.01 eV at 0. HSE06 wasn't run in that cell, and its energies at those charges are given the same changes. Any other charge takes the change of the nearest one that was repeated.", "As the Fermi level rises through the gap, the defect's charge seems to go from +4 to +2, then 0. (+4/+2) lies 0.27 eV above the valence-band top and 2.85 eV below the conduction-band bottom. It takes more than one electron at once, but there the charge +3 lies 0.04 eV higher, so near that a negative U isn't shown. (+2/0) isn't settled: at a charge of +1, its electron might trap itself in so polar a crystal, and no distortion that would trap it was calculated. Whatever that state's energy, the charges +2 and 0 cross 1.02 eV above the valence-band top and 2.10 eV below the conduction-band bottom. The charge of 0 may not be stable at all, since the state at a charge of +1 may lie lower. No negative state was found to be stable in the gap.", "Counting from the valence-band top, the study from r²SCAN's energies, in HSE06's gap of 3.06 eV on r²SCAN's structure, has (+4/+2) at 0.22 eV; (+2/0) unsettled at 0.86 eV.", "At a charge of 0, it has 4 O at 2.49 to 3.02 Å, 2 Ti at 2.63 to 2.91 Å and 2 Pb at 2.83 Å, and one O atom has moved 2.0 Å away from it. At a charge of +2, it has 6 O at 2.52 to 3.07 Å, 2 Ti at 2.59 to 2.80 Å and 2 Pb at 2.93 Å, and one O atom has moved 2.3 Å away from it, and two O have formed a bond of 1.43 Å. At a charge of +4, it has 2 Ti at 2.53 to 2.99 Å, 6 O at 2.68 to 3.05 Å and 4 Pb at 2.98 to 3.08 Å, and one O atom has moved 2.7 Å away from it, and two O have formed a bond of 1.42 Å.", "The defect's own relaxation in HSE06 gained 0.14 eV at +4, 0.16 eV at +3, 0.05 eV at +2 and 0.05 eV at 0.", "The following capture's numbers are only for information, and aren't settled, since one of its two states isn't counted as stable. At a charge of +4 the defect can capture an electron from the conduction-band bottom, which frees 2.81 eV. The atoms then move, by 7.1 amu^½ Å in mass-weighted distance, and give 1.19 eV to phonons, so the emission peaks at 1.61 eV. Of that relaxation, 0.12 eV is the correction for the cell's size, mostly for the ions' polarisation beyond it. The motion and its forces are only those within the cell. By the forces that set off that motion, the phonons' mean energy is 50 meV, and so the Huang–Rhys factor is 24. That makes the band 0.58 eV wide at half its height in the cold, and 0.67 eV at 300 K. The two states' parabolas cross 0.54 eV up, which is the classical barrier to capture without light. Any error in HSE06's gap passes into these energies. This capture is at the level (+4/+3), 0.31 eV above the valence-band top and 2.81 eV below the conduction-band bottom. That isn't among the levels above, since the state at a charge of +3 misses being stable by 0.04 eV where it comes nearest. In that state, with one unpaired electron and 71% of the atoms' spin on two O, it has 2 Ti at 2.54 to 2.96 Å, 5 O at 2.94 to 3.10 Å and 4 Pb at 3.00 to 3.04 Å, and one O atom has moved 3.0 Å away from it, and two O have formed a bond of 1.31 Å.", "That near the valence-band top, and at so high a charge, (+4/+2) may not lie in the gap at all, given the error of the correction for the cell's size.", "In such a compound of Pb and Ti, HSE06's gap may be too wide as well as too narrow, and the levels' depths err with it.", "At a charge of +4 or +2, some of the holes are in a bond between the host's own O atoms. In HSE06 the lowest such bond that we found in the perfect crystal, calculated likewise, has its own level (+2/0) 0.41 eV below the valence-band top.", "At a charge of +4, +2 and 0 it has in effect taken one O's site in the first supercell, so the atom without a site is the host's."], "on DD-RSH-CAM": ["Our DFT code then relaxed the perfect cell and four of the defect's structures in DD-RSH-CAM, on the same lattice. The perfect cell's atoms moved by up to 0.05 Å, which gained 0.43 eV, and the defect's structures were given the same moves beforehand. The valence-band top and the gap of 3.86 eV are DD-RSH-CAM's by our DFT code for the crystal's own cell, whose atoms were relaxed likewise, but on a k-mesh and with its symmetry kept. That widened the gap by 0.10 eV. DD-RSH-CAM's share of exact exchange falls from 100% at short range to 17% at long range, which is the inverse of the crystal's electronic permittivity, and is half way between at 0.3 Å. Where a band edge is made of d levels whose shell isn't full, DD-RSH-CAM's gap can be far too wide: by 1 to 3 eV in the monoxides from MnO to NiO (Liu et al., 2020, J. Phys.: Condens. Matter 32, 015502). In our tests it is 0.7 eV too wide in TiO₂, whose shell is empty, and in LiCoO₂, whose cobalt has no moment, it is 6.5 eV where HSE06 gives 4.2.", "At each structure's end our DFT code searched for a lower electronic state, with the net spin free. The atoms were held in that search, so it can miss a state that is lower only once they have moved. For the states that count it found none more than 0.03 eV lower.", "With r²SCAN, VASP also relaxed the states that are stable or nearly so in a larger supercell, of 115 atoms whose images lie 12.2 Å apart, and corrected them likewise. That changed their energies by −0.17 eV at +4, −0.18 eV at +3, −0.03 eV at +2 and −0.01 eV at 0. DD-RSH-CAM wasn't run in that cell, and its energies at those charges are given the same changes. Any other charge takes the change of the nearest one that was repeated.", "As the Fermi level rises through the gap, the defect's charge seems to go from +4 to +3, then +2, then 0. (+4/+3) lies 0.44 eV above the valence-band top and 3.42 eV below the conduction-band bottom. (+3/+2) lies 0.70 eV above the valence-band top and 3.16 eV below the conduction-band bottom. (+2/0) isn't settled: at a charge of +1, its electron might trap itself in so polar a crystal, and no distortion that would trap it was calculated. Whatever that state's energy, the charges +2 and 0 cross 1.37 eV above the valence-band top and 2.49 eV below the conduction-band bottom. The charge of 0 may not be stable at all, since the state at a charge of +1 may lie lower. No negative state was found to be stable in the gap.", "Counting from the valence-band top, the study from r²SCAN's energies, in HSE06's gap of 3.1 eV, has (+4/+2) at 0.22 eV; (+2/0) unsettled at 0.86 eV. That puts (+4/+2) 2.83 eV below HSE06's conduction-band bottom.", "At a charge of 0, it has 3 O at 2.49 to 2.86 Å, 2 Ti at 2.63 to 2.93 Å and 2 Pb at 2.84 Å, and one O atom has moved 2.0 Å away from it. At a charge of +2, it has 6 O at 2.54 to 3.08 Å, 2 Ti at 2.60 to 2.81 Å and 2 Pb at 2.92 Å, and one O atom has moved 2.3 Å away from it, and two O have formed a bond of 1.41 Å. At a charge of +3, with one unpaired electron and 79% of the atoms' spin on two O, it has 2 Ti at 2.54 to 2.97 Å, 4 O at 2.95 to 2.99 Å and 4 Pb at 3.00 to 3.05 Å, and one O atom has moved 3.0 Å away from it, and two O have formed a bond of 1.29 Å. At a charge of +4, it has 2 Ti at 2.53 to 3.00 Å, 6 O at 2.68 to 3.05 Å and 3 Pb at 2.99 to 3.06 Å, and one O atom has moved 2.7 Å away from it, and two O have formed a bond of 1.41 Å.", "The defect's own relaxation in DD-RSH-CAM gained 0.25 eV at +4, 0.32 eV at +3, 0.09 eV at +2 and 0.10 eV at 0.", "At a charge of +3 the defect can capture an electron from the conduction-band bottom, which frees 3.16 eV. The atoms then rearrange, by 10.5 amu^½ Å in mass-weighted distance, and give 0.96 eV to phonons, so the emission peaks at 2.20 eV. Of that relaxation, 0.15 eV is the correction for the cell's size, mostly for the ions' polarisation beyond it. The motion and its forces are only those within the cell. An atom moves by 1.5 Å or more, even to the nearest copy of the final structure. Any error in DD-RSH-CAM's gap passes into these energies. The two charges' structures weren't found in matching places and orientations, and copies that are alike in the crystal can differ in energy in this supercell at its one k-point. So the final state was relaxed again from its copy nearest the initial structure, and ended 0.14 eV higher. The relaxation above is to the state as first found, and is unsure by at least that difference, which is 15% of it. One pair of parabolas doesn't describe so long a move, so the phonons' energy, the Huang–Rhys factor and the barrier can't be trusted. This hybrid's light, as it's calculated here, wasn't checked against measurement.", "The search can miss holes that are trapped on separate anions, and the hybrid was given a further start for them only where its notes say so, on one choice of atoms. So a state with several holes may lie lower than any here, by some tenths of an eV or more, which would move or add levels on the valence band's side.", "At a charge of +4, +3 or +2, some of the holes are in a bond between the host's own O atoms. In DD-RSH-CAM the lowest such bond that we found in the perfect crystal, calculated likewise, has its own level (+2/0) 0.06 eV below the valence-band top.", "At a charge of +4, +3, +2 and 0 it has in effect taken one O's site in the first supercell, so the atom without a site is the host's."]}, "run_times": ["HSE06 single point, with a search for lower states, in our DFT code, 2 runs (60 to 61 atoms): 340 to 396 s each on 8 vCPUs (AMD EPYC, Intel Xeon).", "HSE06 relaxation, with a search for lower states, in our DFT code, 5 runs (60 to 61 atoms): 192 to 1,123 s each on 8 vCPUs (AMD EPYC, Intel Xeon).", "HSE06 band edges of the host in our DFT code (5 atoms): 8 s on 16 vCPUs (AMD EPYC).", "HSE06 relaxation of the host's own cell in our DFT code (5 atoms): 46 s on 8 vCPUs (Intel Xeon).", "HSE06 band edges of the host in our DFT code (5 atoms): 23 s on 8 vCPUs (Intel Xeon).", "DD-RSH-CAM single point, with a search for lower states, in our DFT code, 2 runs (60 to 61 atoms): 180 to 433 s each on 8 vCPUs (AMD EPYC).", "DD-RSH-CAM relaxation, with a search for lower states, in our DFT code, 6 runs (60 to 61 atoms): 430 to 2,300 s each on 8 vCPUs (AMD EPYC, Intel Xeon).", "DD-RSH-CAM band edges of the host in our DFT code (5 atoms): 13 s on 16 vCPUs (AMD EPYC).", "DD-RSH-CAM relaxation of the host's own cell in our DFT code (5 atoms): 74 s on 8 vCPUs (Intel Xeon).", "DD-RSH-CAM band edges of the host in our DFT code (5 atoms): 29 s on 8 vCPUs (AMD EPYC).", "HSE06 single point of a reference in our DFT code (1 atoms): 6 s on 8 vCPUs (AMD EPYC).", "r²SCAN single point, with a search for lower states, in our DFT code, 4 runs (60 to 61 atoms): 40 to 150 s each on 8 vCPUs (AMD EPYC, Intel Xeon).", "r²SCAN single point of a reference in our DFT code (1 atoms): 6 s on 8 vCPUs (Intel Xeon)."]}